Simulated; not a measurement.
{"formula": "La2Au4InSn3", "space_group": "P-4m2", "property": "Bader charges", "method": {"name": "r²SCAN, with Bader's analysis of the density", "program": "our DFT code", "known_error": "In our tests on over 100 crystals, our DFT code's and VASP's mean charges of an element differed by 0.01 e in the median, and by about 0.3 e at most, in perchlorates, where our DFT code's match a calculation with all the electrons."}, "notes": ["Sites are numbered by element in the order of the structure's list, and are given only where an element's atoms differ by 0.05 e or more.", "A Bader charge is not an oxidation state: in a salt it's usually smaller, and in an alloy it also counts how the atoms share the space.", "Our own script averages the atoms' charges, and gives any maximum of the density on a bond between two like atoms of a non-metal or metalloid to those atoms.", "Electrons between the atoms, as in an electride, count as an atom's unless the density has a maximum there.", "The values leave out spin–orbit coupling."], "structure": {"cell": {"a": 4.636, "c": 11.303}, "sites": [["La", "2g", 0, 0.5, 0.2355], ["Au", "1a", 0, 0, 0], ["Au", "1b", 0.5, 0.5, 0], ["Au", "2g", 0, 0.5, 0.6356], ["In", "1c", 0.5, 0.5, 0.5], ["Sn", "1d", 0, 0, 0.5], ["Sn", "2g", 0, 0.5, 0.8691]], "relaxed_in": "r²SCAN", "starting_structure": "a calculated one from the Alexandria database"}, "values": {"mean_charges_e": {"La": 1.61, "Au": -1.1, "In": 0.39, "Sn": 0.26}, "charges_of_unlike_sites_e": {"Au1": -0.94, "Au2": -0.93, "Au3": -1.26}, "mean_basin_volumes_Å3": {"La": 24.4, "Au": 26.3, "In": 21.4, "Sn": 22.5}}, "ground_state": {"method": "r²SCAN", "program": "our DFT code", "energy_above_hull_meV_per_atom": 0, "magnetic_order": "none"}, "run_times": {"this_property": ["Our DFT code, r²SCAN single point with Bader charges (10 atoms, 384 k-points): 51 s on 4 vCPUs (AMD EPYC)."]}}